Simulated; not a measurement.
{"material": "Nb3Al2N", "space_group": "P4_132 (213)", "method": "Plane-wave PAW DFT in our DFT code, on a perfect, fully ordered crystal, which may really be disordered, or stable only at another pressure or temperature. The main method, r²SCAN, relaxed it at 0 K within its space group, and searched its primitive cell for a lower electronic or magnetic state. Its Fermi surface is in r²SCAN, PBEsol, LAK (the meta-GGA of Lebeda, Aschebrock and Kümmel), HSE06 and r²SCAN with spin–orbit coupling, all from that structure and any moments, with no further search. Spin–orbit coupling is left out unless it's named. The interpolated bands were cut into sheets at a row of energies, for a thermal mean at 295 K, and Chambers's formula was summed over the electrons' semiclassical orbits on them, without magnetic breakdown. Except in any section on phonons, the scattering isn't calculated. Every state is assumed to have either the same mean free path λ or the same relaxation time, whose size then cancels from the weak-field Hall coefficient. In r²SCAN with spin–orbit coupling the sheets are the program's coarser ones, since the run with the usual ones failed. The Hall tensors for assumed scattering in r²SCAN with spin–orbit coupling, at 295 K, and any bands' parts of them, come instead from further runs, in which our own code summed the weak-field limit of Chambers's formula over the sheets' triangles, with no orbits. Those sheets were cut at the usual accuracy. In r²SCAN with spin–orbit coupling that sum took a denser row of energies, since its terms change sharply with energy.", "definitions": "The Hall tensor R is that of E = (R B) × J, and is negative for electrons. Its mean is a third of its trace. The Hall density is 1/|eR|, from that mean, and counts the carriers only for a single round pocket. ρλ is the resistivity times an equal path, and its mean is that of the mean conductivity. The Hall mobility is the size of the mean R over the mean resistivity, so in an anisotropic metal it mixes directions. It's left out where the anisotropy is extreme, or puts it above the mobility for every choice of axes. The ballistic conductance is per area of the named plane. x lies along a, y in the plane of a and b, and z at right angles to both.", "tests": "Our tests, as shares of a Hall tensor's largest component (or of 0.5e-10 m³/C, if that is more), for assumed scattering: in the main method, finer meshes and sheets moved about 4,000 metals' tensors at 0 K by a median 0.3%, about one in 100 by over 10%, and the worst by 56%. Our own sum over the triangles stands in for the orbits where the usual sheets failed, where ρλ differs over tenfold between directions, or where the tensors at 0 and 295 K lie very far apart. In PBEsol, VASP with BoltzTraP2 repeated 131 cells of up to 8 atoms within a median 2.5% for equal paths and 5% for equal times, though a tenth were over about 20% off, and the worst 73%. The finer settings moved the mean transverse magnetoresistance at 100 T nm by a median 0.3% of itself and up to 20%, where it's over 0.001%. HSE06's k-mesh is twice as coarse as the others', and neither it nor the phonons' meshes were tested.", "lab_check": "Our Hall coefficients missed their lab check, which was fixed beforehand for equal paths. In 15 nonmagnetic compounds at room temperature, two of them silicides and none an aluminide, the main method's differed from the measured ones by a median 59%, with one sign wrong, and 5 of 14 elements' signs were wrong too. For equal times the compounds' differed by 57%, with no sign wrong. With the phonons' own scattering they differed by 39%, with no sign wrong, in the 14 that gave a value. Most of the measurements are of films or were read off figures, and three doubtful ones were left out. Other studies of three of our worst misses, which we looked for only afterwards, differ from those used by up to tenfold and lie nearer to ours, so these figures may overstate our errors up to twofold.", "doubts": ["Some of these results are doubtful; see the notes after them."], "with_the_phonons'_scattering": "Its phonons weren't calculated, so its stability is unchecked too.", "Hall_coefficient_at_295_K_for_assumed_scattering_1e-10_m3_C": {"r²SCAN": {"equal_mean_free_paths": 13.5, "equal_relaxation_times": 2.76}, "PBEsol": {"equal_mean_free_paths": 8.73, "equal_relaxation_times": -3.01}, "LAK": {"equal_mean_free_paths": 16.0, "equal_relaxation_times": 5.07}, "HSE06": {"equal_mean_free_paths": 16.1, "equal_relaxation_times": 4.75}, "r²SCAN with spin–orbit coupling": {"equal_mean_free_paths": 12.1, "equal_relaxation_times": 0.263}}, "its_mean_for_equal_paths": {"sign": "All 5 methods with a value have it positive, though they share that assumption.", "range_across_methods_1e-10_m3_C": 7.37, "as_percent_of_their_mean_size": 55.0, "equal_times_give_the_opposite_sign_in": ["PBEsol"]}, "from_that_mean": {"r²SCAN": {"sign": "as of holes", "Hall_density_1e22_per_cm3": 0.463, "Hall_density_per_atom": 0.0672, "Hall_mobility_for_each_nm_of_path_cm2_V_s": 3.64}, "LAK": {"sign": "as of holes", "Hall_density_1e22_per_cm3": 0.389, "Hall_density_per_atom": 0.0565, "Hall_mobility_for_each_nm_of_path_cm2_V_s": 3.97}, "HSE06": {"sign": "as of holes", "Hall_density_1e22_per_cm3": 0.387, "Hall_density_per_atom": 0.0562, "Hall_mobility_for_each_nm_of_path_cm2_V_s": 3.73}, "r²SCAN with spin–orbit coupling": {"sign": "as of holes", "Hall_density_1e22_per_cm3": 0.517, "Hall_density_per_atom": 0.075, "Hall_mobility_for_each_nm_of_path_cm2_V_s": 3.17}}, "by_band_in_r²SCAN_for_equal_paths": {"about": "The bands near the Fermi level, upwards in energy, but for those with next to no part. Two that a screw axis sticks together on a face of the zone count as one.", "bands": [{"percent_of_the_conductivity": 1.3, "part_of_the_mean_Hall_coefficient_1e-10_m3_C": 1.57}, {"percent_of_the_conductivity": 56.4, "part_of_the_mean_Hall_coefficient_1e-10_m3_C": 25.4}, {"percent_of_the_conductivity": 42.2, "part_of_the_mean_Hall_coefficient_1e-10_m3_C": -13.4}, {"percent_of_the_conductivity": 0.1, "part_of_the_mean_Hall_coefficient_1e-10_m3_C": -0.088}]}, "magnetoresistance": {"about": "The rise of the resistivity in a field, in % and to no finer than 0.001, for equal paths. It depends only on the field times the path. A mean is over fields and currents along x, y and z. These values have no lab check.", "transverse_mean": {"r²SCAN": {"100 T nm": 6.4, "1000 T nm": 150.0}, "PBEsol": {"100 T nm": 5.9, "1000 T nm": 140.0}, "LAK": {"100 T nm": 6.6, "1000 T nm": 150.0}, "HSE06": {"100 T nm": 6.8, "1000 T nm": 160.0}, "r²SCAN with spin–orbit coupling": {"100 T nm": 6.4, "1000 T nm": 150.0}}, "longitudinal_mean": {"r²SCAN": {"100 T nm": 3.1, "1000 T nm": 38.0}, "PBEsol": {"100 T nm": 3.0, "1000 T nm": 37.0}, "LAK": {"100 T nm": 3.3, "1000 T nm": 38.0}, "HSE06": {"100 T nm": 3.1, "1000 T nm": 38.0}, "r²SCAN with spin–orbit coupling": {"100 T nm": 3.2, "1000 T nm": 37.0}}}, "Fermi_surface": {"r²SCAN": {"rho_lambda_1e-16_ohm_m2": 37.0, "mean_speed_1e5_m_s": 2.66, "ballistic_conductance_1e15_S_m2": {"(001)": 0.201, "(110)": 0.201, "(111)": 0.203}}, "PBEsol": {"rho_lambda_1e-16_ohm_m2": 34.8, "mean_speed_1e5_m_s": 2.57, "ballistic_conductance_1e15_S_m2": {"(001)": 0.216, "(110)": 0.214, "(111)": 0.215}}, "LAK": {"rho_lambda_1e-16_ohm_m2": 40.4, "mean_speed_1e5_m_s": 2.65, "ballistic_conductance_1e15_S_m2": {"(001)": 0.182, "(110)": 0.185, "(111)": 0.187}}, "HSE06": {"rho_lambda_1e-16_ohm_m2": 43.3, "mean_speed_1e5_m_s": 3.04, "ballistic_conductance_1e15_S_m2": {"(001)": 0.169, "(110)": 0.173, "(111)": 0.175}}, "r²SCAN with spin–orbit coupling": {"rho_lambda_1e-16_ohm_m2": 38.1, "mean_speed_1e5_m_s": 2.59, "ballistic_conductance_1e15_S_m2": {"(001)": 0.195, "(110)": 0.196, "(111)": 0.198}}}, "at_0_K": {"Hall_coefficient_1e-10_m3_C": {"r²SCAN": {"equal_mean_free_paths": 23.7, "equal_relaxation_times": 5.21}, "LAK": {"equal_mean_free_paths": 22.8, "equal_relaxation_times": 11.4}, "HSE06": {"equal_mean_free_paths": 25.7, "equal_relaxation_times": 11.1}}, "largest_change_of_a_component_with_finer_meshes_and_sheets_in_r²SCAN": {"equal_mean_free_paths": {"1e-10_m3_C": 0.078, "percent_of_the_largest_component": 0.3}, "equal_relaxation_times": {"1e-10_m3_C": 0.014, "percent_of_the_largest_component": 0.3}}}, "copper_calculated_likewise": {"Hall_coefficient_at_295_K_1e-10_m3_C": {"with_the_phonons'_scattering": {"r²SCAN": -0.399, "PBEsol": -0.389, "RPBE": -0.477}, "equal_mean_free_paths": {"r²SCAN": -0.357, "PBEsol": -0.358, "LAK": -0.35, "HSE06": -0.375}, "equal_relaxation_times": {"r²SCAN": -0.452, "PBEsol": -0.453, "LAK": -0.444, "HSE06": -0.472}}, "transverse_magnetoresistance_at_100_T_nm_percent": {"r²SCAN": 0.027, "PBEsol": 0.027, "LAK": 0.027, "HSE06": 0.028}}, "structure_in_r²SCAN": {"conventional_cell": {"lengths_A": [7.0358, 7.0358, 7.0358], "angles_deg": [90.0, 90.0, 90.0]}, "primitive_vectors_A": [[7.0358, 0.0, 0.0], [0.0, 7.0358, 0.0], [0.0, 0.0, 7.0358]], "fractional_sites": [["Nb", 0.125, 0.2051, 0.4551], ["Nb", 0.375, 0.7949, 0.9551], ["Nb", 0.875, 0.7051, 0.0449], ["Nb", 0.625, 0.2949, 0.5449], ["Nb", 0.4551, 0.125, 0.2051], ["Nb", 0.9551, 0.375, 0.7949], ["Nb", 0.0449, 0.875, 0.7051], ["Nb", 0.5449, 0.625, 0.2949], ["Nb", 0.2051, 0.4551, 0.125], ["Nb", 0.7949, 0.9551, 0.375], ["Nb", 0.7051, 0.0449, 0.875], ["Nb", 0.2949, 0.5449, 0.625], ["Al", 0.0716, 0.0716, 0.0716], ["Al", 0.4284, 0.9284, 0.5716], ["Al", 0.9284, 0.5716, 0.4284], ["Al", 0.5716, 0.4284, 0.9284], ["Al", 0.8216, 0.3216, 0.1784], ["Al", 0.6784, 0.6784, 0.6784], ["Al", 0.3216, 0.1784, 0.8216], ["Al", 0.1784, 0.8216, 0.3216], ["N", 0.375, 0.375, 0.375], ["N", 0.125, 0.625, 0.875], ["N", 0.625, 0.875, 0.125], ["N", 0.875, 0.125, 0.625]]}, "notes_on_the_results": {"doubts": ["In HSE06 the program warned of a possible lower state, with a gap or unpaired spins, though true metals can get that warning too. None was searched for."]}, "run_times": ["r²SCAN relaxation of the crystal, with a search for lower electronic states, in our DFT code (24 atoms): 355 s on 32 vCPUs (Intel Xeon).", "r²SCAN Fermi sheets at 295 K, with their orbits in a magnetic field, in our DFT code (24 atoms): 253 s on 16 vCPUs (Intel Xeon).", "r²SCAN Fermi sheets at 0 K, with their orbits in a magnetic field, in our DFT code, 2 runs (24 atoms): 34 to 59 s each on 16 vCPUs (AMD EPYC).", "PBEsol Fermi sheets at 295 K, with their orbits in a magnetic field, in our DFT code (24 atoms): 343 s on 16 vCPUs (Intel Xeon).", "LAK Fermi sheets at 295 K, with their orbits in a magnetic field, in our DFT code (24 atoms): 151 s on 16 vCPUs (AMD EPYC).", "LAK Fermi sheets at 0 K, with their orbits in a magnetic field, in our DFT code (24 atoms): 35 s on 16 vCPUs (AMD EPYC).", "HSE06 Fermi sheets at 295 K, with their orbits in a magnetic field, in our DFT code (24 atoms): 926 s on 16 vCPUs (Intel Xeon).", "HSE06 Fermi sheets at 0 K, with their orbits in a magnetic field, in our DFT code (24 atoms): 229 s on 16 vCPUs (AMD EPYC).", "r²SCAN with spin–orbit coupling Fermi sheets at 295 K, with their orbits in a magnetic field, in our DFT code, in which at least one calculation stopped for want of memory: 564 s on 16 vCPUs (AMD EPYC 9755).", "r²SCAN with spin–orbit coupling Fermi sheets at 295 K, with their orbits in a magnetic field, in our DFT code (24 atoms): 118 s on 16 vCPUs (AMD EPYC).", "r²SCAN with spin–orbit coupling Fermi sheets at 295 K, for the sum over their triangles, in our DFT code, 2 runs (24 atoms): 1,504 to 7,416 s each on 16 vCPUs (AMD EPYC, Intel Xeon)."]}